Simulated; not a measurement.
{"formula": "Ba2InO3I", "space_group": "P4/nmm", "property": "refractive index and optical absorption", "method": {"name": "r²SCAN+rVV10 by independent particles, moved to HSE06's gap, without excitons, local fields, phonons or spin–orbit coupling", "program": "dft", "known_error": "In our tests on 54 crystals with direct gaps over 1.2 eV, it missed the refractive index measured below the gap by 3% on average, while Abbe numbers were about a quarter too high, and absorption near the edge was often only half the measured."}, "notes": ["Local fields would lower the index and the absorption most for light polarised perpendicular to its layers. In our tests on four layered semiconductors, that index less the one within the layers was 0.2 to 0.6 too high, so a large birefringence may be half the real one, and a small one many times too small or of the wrong sign. If p, d or f levels of I form a band edge, spin–orbit coupling mixes them, which can brighten a weak or forbidden transition, though not one that parity forbids, and can shrink the spread between polarisations.", "The onsets share the error of HSE06's gap. In our tests on 31 oxides and halides of Zn, Cd, Ga, In, Ge, Sn or Sb, HSE06's gap was nearly always narrower than the measured one, by 0.55 eV on average.", "The remaining notes are on the crystal's structure and ground state.", "The gap of an oxide of Zn, Cd, In or tetravalent Sn in r²SCAN+rVV10 is often half the real one.", "With spin–orbit coupling a gap in r²SCAN+rVV10 is usually too narrow, so it needn't be nearer the real one than the gap without."], "caution": "Some of these results are doubtful; see the notes after them.", "values": {"refractive_index_at_long_wavelengths": 2.04, "electronic_permittivity": 4.17, "refractive_index_at_589_nm": 2.11, "refractive_index_at_589_nm_by_polarisation": {"across c": 2.09, "along c": 2.14}, "birefringence_at_long_wavelengths": 0.028, "birefringence_at_589_nm": 0.042, "abbe_number": 20, "onset_of_direct_absorption_at_1_per_μm_eV": 3.18, "onset_above_band_gap_eV": 0.2, "onset_of_direct_absorption_at_10_per_μm_eV": 4.36, "direct_absorption_at_589_nm_per_μm": 0, "efficiency_of_an_ideal_solar_cell_0.5_μm_thick_by_direct_absorption_percent": 3.5}, "structure": {"origin_choice": 2, "cell": {"a": 4.26, "c": 16.757}, "sites": [["Ba", "2c", 0.25, 0.25, 0.0845], ["Ba", "2c", 0.25, 0.25, 0.3116], ["In", "2c", 0.25, 0.25, 0.8096], ["O", "2c", 0.25, 0.25, 0.9338], ["O", "4f", 0.75, 0.25, 0.2104], ["I", "2c", 0.25, 0.25, 0.5869]], "relaxed_in": "r²SCAN+rVV10", "starting_structure": "a calculated one, made by putting other elements into a structure from the Materials Project or the Crystallography Open Database and relaxing it with the learned potential PET-OMat"}, "ground_state": {"method": "r²SCAN+rVV10", "program": "dft", "energy_above_hull_meV_per_atom": 0, "magnetic_order": "none"}, "notes_on_the_results": {"notes": ["Every transition is moved up by 0.60 eV, which makes the least direct gap 2.97 eV, as in HSE06. That is also its band gap.", "The transition across r²SCAN+rVV10's least direct gap, at Γ, is weak: its Kane energy 2|p|²/m is 0.85 eV, as a mean over polarisations (1.3 across c and 0.00 along c). That is summed over the 2 transitions within about 0.03 eV of the lowest. The first transition at that point whose mean Kane energy is 1 eV or more lies 0.23 eV higher.", "Some polarisation reaches 1 per μm at 3.06 eV, and at 3.20 eV all of them do, a spread of 0.15 eV. By axis, it is first reached at 3.06 eV across c and 3.20 eV along c.", "Up to 10 eV, the mean ε₂, smoothed by 0.1 eV, has peaks of 5.8 at 6.6 eV, 6.8 at 7.5 eV and 5.5 at 8.6 eV.", "Sunlight (AM1.5G) offers 2.0 mA/cm² above the band gap of 2.97 eV, of which a film 500 nm thick on a mirror, with no reflection at its front, absorbs 1.4. With only the radiative loss of a perfect absorber with that gap, a film's efficiency would be 3.5%.", "Spin–orbit coupling, which is left out, narrows the least direct gap by 0.36 eV, and may move the onsets by as much. The Abbe number would be lower, with the edge so near to blue light. A solar cell's efficiency could be far from this one."]}, "run_times": {"this_property": ["HSE06 single point with band energies (14 atoms, 36 k-points, bands at 4 k-points): 21 s on 16 vCPUs (AMD EPYC).", "r²SCAN+rVV10 single point with independent-particle optics (14 atoms, 50 k-points, 146 bands, k·p interpolation between the k-points): 59 s on 4 vCPUs (AMD EPYC).", "r²SCAN+rVV10 single point with independent-particle optics (14 atoms, 50 k-points, 1 k-point for the optics, 44 empty bands): 25 s on 4 vCPUs (AMD EPYC).", "Together these used 11 vCPU-minutes."]}}